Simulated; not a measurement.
{"what": "The passage of one Li atom through monolayer 1H-MoS₂ with Nb in place of one Mo.", "series": ["Metals through monolayer 1H-MoS₂ with Nb in place of one Mo (the metal changes)", "Li through openings in monolayer 1H-MoS₂ (the opening changes)"], "method": "Plane-wave PAW DFT in our DFT code, with a smooth cutoff about 450 eV, Gaussian smearing of 0.01 eV, a dipole correction and a search for lower electronic states at each minimum and top. Structures, and every value that names no other method, are from r²SCAN+rVV10 on Γ alone, at its own lattice constant. The values of HSE06+rVV10, rev-vdW-DF2, RPBE are single points at those structures, and not their own minima or saddles. HSE06's rVV10 has our DFT code's own fitted damping. RPBE has no dispersion. Each value under energies includes the change that r²SCAN+rVV10 gave on a Γ-centred 3×3 k-mesh. The periodic cell is neutral, with one guest, and the sheet free-standing, with no substrate, metal film or field. Energies are static, with no zero-point or thermal terms, and with collinear spin and no spin–orbit coupling.", "search": "The learned potential PET-MAD-S 1.6 proposed the structures: it dropped the atom on up to ten spots of each face (or of one, where they're alike) and put it at 16 random places in the sheet, all within 2.4 Å of the defect's middle, and relaxed 4 ways through, of which 1 had its minima relaxed in DFT. The minima and tops given here were then relaxed in r²SCAN+rVV10, with every atom free and the cell fixed, the tops by a climbing elastic band. The atom was also dropped into the widest channel in r²SCAN+rVV10 itself. The path is the lowest over all those hops, which may be joined through copies by symmetry. Hops that looked far lower than the highest weren't climbed. No path was tried on which the atom stays behind in place of one of the sheet's, so a lower route may exist. The landings and the path were chosen on the coarser k-mesh. In choosing the deepest minimum, one more within 0.15 eV of the lowest was also compared on the finer one.", "lab_check": "The barriers are unchecked, as we found no measured one for a metal's passage through a known opening. Against related measurements, mostly on supported sheets or bulk crystals, r²SCAN+rVV10 missed two of our marks. Taking a top under the free atom's energy plus 0.3 eV as passable, it gave 4 of 5 reported outcomes (3 of them inferred with DFT's help), but not the only one that was blocked, Au at bilayer silica. For K on graphene it gave a binding 46% (0.46 eV) stronger, and a height just over 7% lower, than those on graphite, against marks of 25% and 7%. It met our marks on 6 bond lengths in graphene's holes (1.2% off on average; 4 are EXAFS fits of N-doped carbon powders) and on adatoms' sites and magnetism (5 of 6 right, but not Co's site).", "known_errors": "The search can miss a lower path or minimum. A second one, with other random starts and twice the effort, moved 5 of 58 random cases' barriers by over 0.1 eV: one down by 0.4 eV (53%), and four up by 8 to 14%. Another learned potential led DFT to a barrier over 0.1 eV lower in 2 of 27 (by 4 to 5%), and to such a deeper minimum in 1 of 28 (by 7% of its binding). Cells about twice as large moved 10 barriers by 0.05 eV on average (1.5% of their mean, but 45% of the smallest), and their binding energies by up to 7%, though the cases that depend most on the k-mesh weren't among them. In 4 cases VASP, on the same structures, differed by up to 0.02 eV in the barrier (at most 8%) and up to 0.13 eV in the binding energy (29% of that one).", "definitions": "A minimum counts if the guest has pulled none of the sheet's atoms from its place and lies within 3.2 Å of the defect's axis, or else only where no other was found. A landing is the lowest such one that an atom dropped from that side relaxed into, which can lie within the sheet, or at which the proposed paths stopped at over 2.1 Å from the middle on that side, if the way from there has the same top. A barrier is the path's top over that landing, so it leaves out the energy to get away again afterwards. The binding energy is the free atom's and the empty sheet's, less that of the deepest minimum that counts, which needn't lie on the path. A height is over the sheet's middle plane, as that lies about the atom. The solid metal is bcc Li.", "empty_sheet": {"cell": "Mo26S54Nb1", "unstrained_lattice_constant_A": 3.172, "faces_are_alike": true, "widest_straight_channel_radius_to_the_nuclei_A": 1.82, "cell_moment_muB": {"r²SCAN+rVV10": 1.0, "HSE06+rVV10": 1.0, "rev-vdW-DF2": 1.0, "RPBE": 1.0}, "highest_filled_and_lowest_empty_level_from_the_upper_vacuum_eV": {"r²SCAN+rVV10": [-6.12, -5.98], "HSE06+rVV10": [-6.37, -6.03]}, "about": "This is the lowest form that was found from starts near the plain cut. One whose atoms have hopped to other sites could be lower.", "largest_move_as_the_opening_relaxed_A": 0.05}, "free_atom_moment_muB": {"r²SCAN+rVV10": 1.0, "HSE06+rVV10": 1.0, "rev-vdW-DF2": 1.0, "RPBE": 1.0}, "energies": {"barrier_from_above_eV": {"r²SCAN+rVV10": 5.54, "HSE06+rVV10": 5.33, "rev-vdW-DF2": 5.58, "RPBE": 5.56}, "binding_energy_eV": {"r²SCAN+rVV10": 3.8, "HSE06+rVV10": 3.93, "rev-vdW-DF2": 3.64, "RPBE": 3.38}, "top_over_the_free_atom_eV": {"r²SCAN+rVV10": 1.75, "HSE06+rVV10": 1.4, "rev-vdW-DF2": 1.94, "RPBE": 2.18}, "deepest_minimum_over_the_solid_metal_eV": {"r²SCAN+rVV10": -2.17}, "top_over_the_solid_metal_eV": {"r²SCAN+rVV10": 3.37}, "deepest_minimum_over_an_adatom_on_the_perfect_sheet_eV": {"r²SCAN+rVV10": -1.89, "HSE06+rVV10": -2.0, "rev-vdW-DF2": -1.92, "RPBE": -1.97}, "top_over_an_adatom_on_the_perfect_sheet_eV": {"r²SCAN+rVV10": 3.65, "HSE06+rVV10": 3.33, "rev-vdW-DF2": 3.66, "RPBE": 3.59}}, "agreement": {"barrier_from_above": "The 4 functionals span 0.25 eV (5% of r²SCAN+rVV10's value), and agree on the sign.", "binding_energy": "The 4 functionals span 0.55 eV (14% of r²SCAN+rVV10's value), and agree on the sign.", "top_over_the_free_atom": "The 4 functionals span 0.78 eV (45% of r²SCAN+rVV10's value), and agree on the sign."}, "rates": {"about": "log₁₀ of the passages a second of an atom at the upper landing, by Arrhenius's law with an assumed, and not calculated, attempt frequency of 10¹³ per second. It leaves out getting away on the far side, and the atom's leaving by easier ways.", "at_100_C": {"r²SCAN+rVV10": -61.8, "HSE06+rVV10": -59.0, "rev-vdW-DF2": -62.4, "RPBE": -62.1, "spread_in_decades": 3.4}, "at_400_C": {"r²SCAN+rVV10": -28.5, "HSE06+rVV10": -26.9, "rev-vdW-DF2": -28.8, "RPBE": -28.6, "spread_in_decades": 1.9}}, "landing_from_above": {"height_A": 3.03, "nearest_neighbours_A": {"S": [2.39, 2.39, 2.39], "Nb": [3.04]}, "guest_hirshfeld_moment_muB": 0.0, "guest_bader_charge_e": 0.91, "largest_move_of_a_sheet_atom_A": 0.03, "cell_moment_muB": {"r²SCAN+rVV10": 0.0, "HSE06+rVV10": 0.0, "rev-vdW-DF2": 0.0, "RPBE": 0.0}, "highest_filled_and_lowest_empty_level_from_the_upper_vacuum_eV": {"r²SCAN+rVV10": [-5.68, -3.91], "HSE06+rVV10": [-5.94, -3.79]}}, "top_of_the_path": {"height_A": 0.0, "nearest_neighbours_A": {"Mo": [2.15, 2.15], "Nb": [2.19], "S": [2.33, 2.33, 2.4, 2.4, 2.4, 2.4]}, "guest_hirshfeld_moment_muB": 0.0, "guest_bader_charge_e": 0.8, "sheet_bonds_opened": ["Mo–Nb from 3.20 to 3.73 Å", "Mo–Nb from 3.20 to 3.73 Å"], "largest_move_of_a_sheet_atom_A": 0.31, "cell_moment_muB": {"r²SCAN+rVV10": 0.0, "HSE06+rVV10": 2.0, "rev-vdW-DF2": 0.0, "RPBE": 0.0}, "highest_filled_and_lowest_empty_level_from_the_upper_vacuum_eV": {"r²SCAN+rVV10": [-6.02, -5.02], "HSE06+rVV10": [-6.39, -4.91]}, "energy_of_bending_the_sheet_alone_eV": 1.95}, "path": {"about": "From above to below, in r²SCAN+rVV10, without the finer mesh. Energies count from the landing from above, and the images' include the smearing's entropy.", "steps": [{"minimum_eV": 0.0, "height_A": 3.03, "nearest_neighbours_A": {"S": [2.39, 2.39, 2.39], "Nb": [3.04]}}, {"hop": "climbed", "top_eV": 5.52, "images_height_A": [3.03, 3.19, 2.39, 1.15, 0.0, -1.14, -2.39, -3.19, -3.03], "images_eV": [0.0, 0.23, 0.69, 3.55, 5.52, 3.56, 0.7, 0.23, 0.0], "images_cell_moment_muB": [0.0, 0.0, 0.0, 0.0, 0.0, 0.0, 0.0, 0.0, 0.0]}, {"minimum_eV": 0.0, "height_A": -3.03, "nearest_neighbours_A": {"S": [2.39, 2.39, 2.39], "Nb": [3.04]}}], "crosses_this_far_from_the_axis_A": 1.9}, "structures": {"about": "Cartesian positions in Å, from r²SCAN+rVV10, of the guest and of 24 of the sheet's atoms about its way.", "cell": [[14.276, 8.242, 0.0], [-14.276, 8.242, 0.0], [0.0, 0.0, 17.0]], "empty": ["Mo 3.20 -0.01 0.00", "S -3.17 1.83 1.55", "S -3.17 1.83 -1.55", "Nb 0.00 0.00 0.00", "S 1.63 -0.94 1.56", "S 1.63 -0.94 -1.56", "Mo -1.59 2.78 0.00", "S 0.00 1.88 1.56", "S 0.00 1.88 -1.56", "Mo 1.59 2.78 0.00", "S 3.17 1.83 1.55", "S 3.17 1.83 -1.55", "Mo 0.00 -5.49 0.00", "Mo -1.61 -2.77 0.00", "S 0.00 -3.66 1.55", "S 0.00 -3.66 -1.55", "Mo 1.61 -2.77 0.00", "S 3.19 -3.68 1.55", "S 3.19 -3.68 -1.55", "S -3.19 -3.68 1.55", "S -3.19 -3.68 -1.55", "Mo -3.20 -0.01 0.00", "S -1.63 -0.94 1.56", "S -1.63 -0.94 -1.56"], "landing_from_above": ["Li 0.00 0.00 3.04", "Mo 3.20 0.01 0.01", "S -3.19 1.84 1.56", "S -3.17 1.83 -1.55", "Nb 0.00 0.00 0.00", "S 1.64 -0.95 1.59", "S 1.62 -0.94 -1.56", "Mo -1.61 2.77 0.01", "S 0.00 1.90 1.59", "S 0.00 1.87 -1.56", "Mo 1.60 2.77 0.01", "S 3.18 1.84 1.56", "S 3.17 1.83 -1.54", "Mo 0.00 -5.50 0.00", "Mo -1.60 -2.77 0.01", "S 0.00 -3.68 1.56", "S 0.00 -3.67 -1.55", "Mo 1.59 -2.77 0.01", "S 3.19 -3.68 1.56", "S 3.18 -3.67 -1.56", "S -3.19 -3.68 1.56", "S -3.18 -3.67 -1.55", "Mo -3.20 0.01 0.01", "S -1.64 -0.95 1.59", "S -1.62 -0.94 -1.56"], "top_of_the_path": ["Li 0.00 -1.88 0.00", "Mo 3.21 0.01 0.00", "S -3.17 1.84 1.55", "S -3.17 1.84 -1.55", "Nb 0.00 0.31 0.00", "S 1.60 -0.93 1.52", "S 1.60 -0.94 -1.52", "Mo -1.60 2.82 0.00", "S 0.00 2.02 1.64", "S 0.00 2.02 -1.64", "Mo 1.60 2.82 0.00", "S 3.17 1.84 1.55", "S 3.17 1.84 -1.55", "Mo 0.00 -5.52 0.00", "Mo -1.89 -2.91 0.00", "S 0.00 -3.65 1.50", "S 0.00 -3.65 -1.50", "Mo 1.89 -2.91 0.00", "S 3.33 -3.75 1.63", "S 3.33 -3.75 -1.63", "S -3.33 -3.75 1.63", "S -3.33 -3.75 -1.63", "Mo -3.21 0.01 0.00", "S -1.60 -0.93 1.52", "S -1.60 -0.93 -1.52"]}, "run_times": ["relaxation with r²SCAN+rVV10 in our DFT code (3 atoms): 6 s on 8 vCPUs (AMD EPYC).", "starting structures, relaxed by the learned potential PET-MAD-S 1.6 (81 atoms): 45 s on 4 vCPUs (AMD EPYC).", "r²SCAN+rVV10 relaxations in our DFT code, with searches for lower electronic states, 9 runs (81 to 82 atoms): 108 to 192 s each on 16 vCPUs (AMD EPYC).", "a search for resting places and paths, by the learned potential PET-MAD-S 1.6 (82 atoms): 552 s on 8 vCPUs (Intel Xeon).", "r²SCAN+rVV10 climbing elastic band in our DFT code, with a search for lower electronic states at its top, 2 runs (82 atoms): 851 to 3,699 s each on 16 vCPUs (AMD EPYC, Intel Xeon).", "single points in our DFT code, with searches for lower electronic states, by r²SCAN+rVV10, rev-vdW-DF2, RPBE, 5 runs (1 to 82 atoms): 48 to 1,372 s each on 16 vCPUs (AMD EPYC, AMD EPYC 9755, Intel Xeon).", "HSE06+rVV10 single point in our DFT code, started from r²SCAN+rVV10's, with searches for lower electronic states, 2 runs (82 atoms): 32 to 34 s each on one H100.", "single points in our DFT code, with searches for lower electronic states, by r²SCAN+rVV10 (81 atoms): 505 s on 16 vCPUs (Intel Xeon).", "HSE06+rVV10 single point in our DFT code, started from r²SCAN+rVV10's, with searches for lower electronic states, 2 runs (1 to 81 atoms): 12 to 78 s each on one H200.", "r²SCAN+rVV10 relaxation of the solid metal in our DFT code (1 atoms): 15 s on 8 vCPUs (AMD EPYC)."]}